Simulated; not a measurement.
{"formula": "YTiSbO6", "space_group": "P-31c", "property": "band gap under pressure", "method": {"name": "r²SCAN, from cells of slightly less and more volume with the shape and atoms relaxed, at 0 K", "program": "dft", "known_error": "In our tests of r²SCAN on nine mostly stiff crystals without moments, the gap's dE/d ln V was on average 1.0 eV from the measured one and its dE/dP 7 meV per GPa, though a soft crystal's error per GPa can be many times that."}, "notes": ["The slopes leave out spin–orbit coupling, which can change them.", "The remaining notes are on the crystal's structure and ground state.", "In a wide-gap oxide of Ti, V, Nb, Ta, Mo or W, the gap in r²SCAN is typically 0 to 15% below the measured edge of absorption, by our tests."], "structure": {"cell": {"a": 5.17, "c": 9.718}, "sites": [["Y", "2b", 0, 0, 0], ["Ti", "2c", "1/3", "2/3", 0.25], ["Sb", "2d", "2/3", "1/3", 0.25], ["O", "12i", 0.002, 0.3626, 0.1392]], "relaxed_in": "r²SCAN", "starting_structure": "a calculated one from the Alexandria database"}, "values": {"gap_slope_with_pressure_meV_per_GPa": 16.3, "gap_slope_with_log_volume_eV": -2.53, "least_direct_gap_slope_with_log_volume_eV": -2.79, "hydrostatic_bulk_modulus_GPa": 155}, "ground_state": {"method": "r²SCAN", "program": "dft", "energy_above_hull_meV_per_atom": 20, "band_gap_eV": 3.5, "band_gap_with_spin_orbit_eV": 3.5, "magnetic_order": "none"}, "notes_on_the_results": {"notes": ["With 2% less and more volume (steps of 0.02 in ln V), and the shape and atoms relaxed, the pressure changes by +3.23 and −2.99 GPa, which is a bulk modulus of 155 GPa. Each 1% of volume changes a by 0.21% and c by 0.57%.", "The r²SCAN gap changes by +51 meV when squeezed and by −51 meV when stretched, so dE/d ln V is −2.53 eV and dE/dP is 16.3 meV per GPa.", "The least direct gap changes by +56 meV when squeezed and by −56 meV when stretched, so its dE/d ln V is −2.79 eV and its dE/dP is 18.0 meV per GPa."]}, "run_times": {"this_property": ["r²SCAN relaxation in a fixed cell, 5 runs (18 atoms, 196 k-points): from 8 s (1 step) to 14 s (3 steps) on 16 vCPUs (AMD EPYC), summing to 56 s.", "r²SCAN single point with band energies, 3 runs (18 atoms, 48 k-points, bands at 30 k-points): 11 to 13 s each on 4 vCPUs (AMD EPYC), summing to 36 s.", "Together these used 17 vCPU-minutes."]}}